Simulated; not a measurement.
{"formula": "SnOF2", "space_group": "Pca2_1", "property": "dielectric response", "method": {"name": "r²SCAN perturbation theory for the field, and r²SCAN+rVV10 finite displacements for the vibrations, at 0 K", "program": "dft", "known_error": "In our tests against measurements, in r²SCAN, electronic permittivities of main-group and closed-shell compounds were typically 4% too high (65 crystals), and static ones under 20 were 4% off (85, mostly measured at room temperature)."}, "notes": ["The indices and the reflectance, at normal incidence, hold well below the gap and above the vibrations, and the polarisability is by Clausius and Mossotti's relation. A single permittivity is a mean over directions, and the single index and the reflectance follow from the mean electronic permittivity. The principal indices are listed lowest first, and the birefringence is their spread.", "Tensors have x along a and y in the plane of a and b, and a Born tensor is that of the atom at its site's listed position, with a row for each direction of the field. An element's sites are numbered in the structure's order.", "The listed frequencies are harmonic, at Γ and transverse, with each degenerate set given once. Stability away from Γ wasn't calculated.", "The values leave out spin–orbit coupling.", "The remaining notes are on the crystal's structure and ground state.", "The gap of a halide in r²SCAN+rVV10 is typically 25 to 35% too narrow, by our tests."], "caution": "Some of these results are doubtful; see the notes after them.", "structure": {"cell": {"a": 5.159, "b": 7.509, "c": 5.164}, "sites": [["Sn", "4a", 0.0125, 0.1674, 0], ["O", "4a", 0.1461, 0.0628, 0.3478], ["F", "4a", 0.1701, 0.3881, 0.0748], ["F", "4a", 0.1811, 0.7407, 0.1782]], "relaxed_in": "r²SCAN+rVV10", "starting_structure": "a calculated one from the Open Quantum Materials Database"}, "values": {"static_permittivity": 11.4, "electronic_permittivity": 2.95, "ionic_permittivity": 8.41, "refractive_index": 1.72, "principal_refractive_indices": [1.63, 1.759, 1.764], "birefringence": 0.134, "reflectance_below_the_gap": 0.07, "electronic_polarisability_Å3_per_formula_unit": 4.71, "static_permittivity_tensor": [[11.7, 0, 0], [0, 4.96, 0], [0, 0, 17.4]], "electronic_permittivity_tensor": [[3.11, 0, 0], [0, 2.66, 0], [0, 0, 3.09]], "born_charges_e": [{"site": "Sn", "mean": 3.9, "tensor": [[4.32, -0.17, 0.2], [-0.14, 3.1, 0.01], [-0.04, 0.16, 4.28]]}, {"site": "O", "mean": -1.87, "tensor": [[-2.14, -0.45, -0.21], [-0.2, -1.27, 0.24], [-0.36, 0.37, -2.21]]}, {"site": "F1", "mean": -0.88, "tensor": [[-0.77, -0.02, -0.03], [-0.11, -1.09, -0.05], [-0.03, 0.01, -0.78]]}, {"site": "F2", "mean": -1.15, "tensor": [[-1.41, -0.06, 0.55], [0, -0.74, -0.06], [0.55, 0, -1.28]]}], "infrared_active_frequencies_cm-1": [79, 80, 99, 105, 105, 129, 140, 149, 190, 198, 200, 210, 229, 245, 265, 266, 318, 324, 362, 369, 382, 422, 428, 476, 480, 540, 571, 572, 637, 653, 659, 661, 684], "permittivity_that_each_adds": [0.17, 3.21, 0.11, 0.77, 0.05, 0.04, 0.74, 0.24, 0.41, 0.01, 0.15, 0.48, 0.01, 0.01, 0.22, 0.08, 0.33, 0.06, 0.2, 0.0, 0.06, 0.01, 0.01, 0.0, 0.52, 0.31, 0.04, 0.04, 0.0, 0.05, 0.07, 0.02, 0.01], "other_optical_frequencies_cm-1": [107, 130, 162, 175, 218, 242, 324, 404, 490, 584, 641, 661], "highest_polar_longitudinal_frequency_cm-1": 709}, "ground_state": {"method": "r²SCAN+rVV10", "program": "dft", "energy_above_hull_meV_per_atom": 90, "magnetic_order": "none"}, "notes_on_the_results": {"notes": ["Light that passes straight through the layers has indices of 1.759 and 1.764, which differ by 0.006.", "For a field straight across the layers the static permittivity is 4.96. Of the 8.41 that the ions add to the mean permittivity, 3.21 comes from the vibration at 80 cm⁻¹ (kinetic energy 86% F and 13% Sn), 0.77 from that at 105 cm⁻¹ (66% Sn and 29% F) and 0.74 from that at 140 cm⁻¹ (72% F and 25% Sn). The lowest vibration that adds 0.1 or more is at 79 cm⁻¹ (99% F), and adds 0.17. The polar vibrations' mean frequency, weighted by what each adds and taken over inverse squares, is 109 cm⁻¹.", "The lowest optical vibration's kinetic energy is 99% F, and the highest one's 82% F and 16% Sn.", "In this method a strain lowers the structure's energy, so it is mechanically unstable, and these values are for it undistorted."]}, "run_times": {"this_property": ["r²SCAN+rVV10 finite-difference Γ-point phonons with their ground state (16 atoms, 72 k-points): 2.2 min on 16 vCPUs (Intel Xeon).", "r²SCAN DFPT permittivity and Born charges with their ground state (16 atoms, 72 k-points, further k-points of its own for the field's response): 34 s on 16 vCPUs (Intel Xeon).", "Together these used 44 vCPU-minutes."]}}